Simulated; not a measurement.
{"formula": "TmNiGe3", "space_group": "Cmmm", "property": "optical response and colour of a metal", "method": {"name": "r²SCAN", "program": "our DFT code", "known_error": "In our tests on 21 metals, its reflectance near 633 nm missed the measured one by 4 percentage points in the median, but by 19 to 28 in copper, TiN and AuAl₂, and in an earlier test by 38 in VN."}, "notes": ["The spectrum is that of independent particles, without local fields or spin–orbit coupling. The free electrons' damping isn't calculated, but taken as 0.1 eV. The transitions between bands are smeared by 0.1 eV, and their lifetimes, which would smooth peaks and dips, are left out.", "A reflectance is a flat surface's at normal incidence, and the colour is that of its mirror reflection in daylight. They and ε are means over polarisations. The film is free-standing and has that mean ε, and the sunlight is AM1.5G. The sphere is far smaller than the wavelength, and a value for a range is a mean over photon energy.", "The 4f electrons of Tm are held in the core, so every transition from or to them is missing.", "The lowest plasmon is taken as the first energy at which ε₁ rises through zero with an ε₂ under 2, or under 5 if that zero is sharp. The strongest peak of energy loss can lie far higher. Over 8 eV ε₁ often grazes zero, so the plasmon can be many eV wide, and another zero could have counted. Its energy hasn't been tested against measurement.", "The remaining notes are on the crystal's structure and ground state.", "Tm is calculated as trivalent, with its 4f electrons held in the core, so their moment and levels are left out. Its PAW file is pslibrary's, regenerated with an added f projector that was set by agreement with VASP."], "values": {"unscreened_plasma_energy_of_free_electrons_eV": 4.28, "least_unscreened_plasma_energy_over_polarisations_eV": 2.56, "polarisation_of_plasmon_and_onset": "along a", "lowest_plasmon_eV": 16.79, "interband_onset_eV": null, "reflectance_percent": {"450 nm": 51, "550 nm": 54, "633 nm": 57, "650 nm": 57}, "permittivity_at_633_nm": {"ε1": 1.7, "ε2": 22}, "interband_ε2": {"0.5 eV": 31, "0.75 eV": 27, "1 eV": 22, "1.25 eV": 26, "1.5 eV": 25, "2 eV": 21, "3 eV": 16, "5 eV": 11}, "colour_CIELAB": {"L*": 79, "a*": 0, "b*": 3, "C*": 3}, "sunlight_absorbed_by_an_opaque_piece_percent": 44, "daylight_through_a_10_nm_film_percent": 21, "width_of_hyperbolic_range_eV": 0.0, "absorption_of_a_small_sphere_in_water_um2_per_um3": {"400 to 700 nm": 14, "700 to 1350 nm": 4.2}, "mean_interband_ε2_from_800_to_2500_nm": 26}, "structure": {"cell": {"a": 4.047, "b": 21.379, "c": 4.031}, "sites": [["Tm", "4i", 0, 0.1683, 0], ["Ni", "4j", 0, 0.3889, 0.5], ["Ge", "4i", 0, 0.4426, 0], ["Ge", "4j", 0, 0.0577, 0.5], ["Ge", "4j", 0, 0.2832, 0.5]], "relaxed_in": "r²SCAN", "starting_structure": "a calculated one from the Materials Project"}, "ground_state": {"method": "r²SCAN", "program": "our DFT code", "energy_above_hull_meV_per_atom": 0, "magnetic_order_without_4f_moments": "none"}, "notes_on_the_results": {"notes": ["The free electrons' plasma energy is 4.28 eV (5.1 along a, 2.6 along b and 4.7 along c). The plasmon is given for light polarised along a, where the crystal conducts best. That polarisation's ε₁ first rises through zero at 1.06 eV, but with an ε₂ of 28 that is too damped to count as a plasmon. The lowest zero that is sharp, or has little loss, is the plasmon at 16.79 eV.", "For light polarised along a, the ε₂ of the transitions between bands is already over 1 at 0.3 eV, the lowest energy that is looked at, so no onset is given. A clear window, in which it stays under 1 just above the plasmon, is looked for only where the plasmon lies under 5 eV.", "At 633 nm, by axis, ε is −4.7 + 22i along a, 15 + 23i along b and −5.1 + 23i along c. Depending on the polarisation, it reflects 59% along a, 51% along b and 60% along c, a contrast of 9 points.", "The absorption of a small sphere of it in water has no strong, clear peak between 0.5 and 5 eV, but rises to 48 μm² per μm³ by 5 eV. The sphere's plasmon needs ε₁ near −3.5 and a small ε₂.", "From 1.55 eV to 3.13 eV, ε₁ is negative for one polarisation and positive for another, and that is the widest of several such stretches. But to count as hyperbolic it has to be larger in size than ε₂ in both, and no such range is 0.05 eV wide. Within that stretch it comes nearest at 2.48 eV, where ε is −0.99 + 17i along a, 7.4 + 26i along b and −4.1 + 15i along c."]}, "run_times": {"this_property": ["Our DFT code, r²SCAN single point with independent-particle optics (10 atoms, 324 k-points, 72 empty bands): 20 min on 4 vCPUs (AMD EPYC)."]}}